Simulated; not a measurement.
{"formula": "Si2CN4", "space_group": "Aea2", "property": "a dopant's or impurity's charge states, levels and formation energy", "of": {"defect": "Sc on Si's site"}, "series": ["Guests on Si's site in Si2CN4 (Aea2)", "Sc on Si's site in different crystals"], "results": {"r²SCAN": {"method": {"name": "r²SCAN supercell at one k-point, searched from several starting structures in PBEsol, corrected for its size, and set against HSE06's band edges, with the energies of the states that are stable or nearly so from a larger supercell of 168 atoms", "program": "VASP 6.6.1 for the supercells and the alignment of the band edges, and our DFT code for the host's permittivities, gap in HSE06 and competing phases, with our own scripts for the search, the relaxations and the size correction", "known_error": "As it's run here, 23 levels of single acceptors were 0.20 eV from measured ones on average, or 48% of their mean depth, and mostly too deep. It gave no value for 1 more, which may be the harder ones. The tests of the method as it's run here weren't blind: the calculation, and our rules for which values count, were refined after results on those cases had been seen, though nothing was fitted to them. With earlier builds and no larger supercell, a blind test missed our pass mark on 15 acceptors, whose depths were 0.20 eV from measured ones on average (75% of the mean depth), and mostly too large. Localised holes have come out as much as 0.8 eV too deep, which for Zn in Ga₂O₃ was 108% of the measured depth. Formation energies were checked only for 8 interstitial 3d metals in Si, and were 0.43 eV (16%) from measured ones on average, and mostly too low.", "formation_energies": "They are VASP's, all lowered by 0.09 eV, which is our DFT code's difference from it on single points at a charge of −1, each with its own elements. That is because VASP's PAW files here are lighter."}, "values": {"host_band_gap_in_HSE06_eV": 5.77, "stable_charges": [0, -1], "further_charges_may_be_stable": true, "transition_levels": [{"charges": "0/-1", "rests_on": "the carrier's orbital in the distorted cell without it, which avoids self-interaction", "above_valence_band_eV": 1.35, "below_conduction_band_eV": 4.42, "kind": "hole localised at the defect"}], "formation_energy_with_fermi_level_at_valence_band_top_eV": {"0": 2.88, "-1": 4.24, "-2": 10.67}, "formation_energy_with_fermi_level_in_mid_gap_eV": 1.35, "growth_for_these_energies": {"chemical_potentials_from_elements_at_0_K_eV": {"Sc": -4.75, "Si": -2.98}, "in_equilibrium_with": ["the phases into which the crystal would decompose, in its place", "elemental C", "solid Sc₂(CN₂)₃ from the Materials Project", "solid Si₃N₄ from the Materials Project"]}, "unpaired_electrons": {"0": 1, "-1": 0}, "capture_of_a_carrier": {"charge_before": 0, "captures": "electron", "zero_phonon_line_eV": 4.42, "relaxation_energy_eV": 0.68, "mean_phonon_energy_meV": 86, "huang_rhys_factor": 7.9, "classical_barrier_to_nonradiative_capture_eV": 5.12, "emission_peak_if_radiative_eV": 3.74, "emission_width_at_300_K_eV": 0.59}}, "bader_charges": {"method": "Bader's partition of r²SCAN's density in our DFT code, on VASP's structures and spins, in units of e. They are usually much smaller than formal charges.", "by_the_cell's_charge": {"−1": {"guest": 1.98, "atom_that_it_replaces": 3.25, "nearest_neighbours": [{"element": "N", "count": 4, "mean_charge": -2.08, "in_the_perfect_crystal": -2.26}]}}}, "second_code": {"method": "Our DFT code repeated the stable states in r²SCAN as single points on VASP's structures and spins, with its own PAW files and its own energies of the elements. It then searched each for a lower electronic state, with the spin free and the atoms held. The structures, the band edges, any change in a larger supercell and any hydrogen-like estimate are taken from the first calculation, so those aren't checked. For a localised carrier only the closed shell at its structure was repeated, since its energy is taken from that.", "levels_above_valence_band": {"(0/−1)": {"VASP_eV": 1.35, "dft_eV": 1.35, "difference_as_percent_of_the_gap": 0.0}}, "formation_energy_from_the_elements_in_mid_gap": {"VASP_eV": -0.33, "dft_eV": -0.42, "difference_as_percent": -27.2}, "search_by_charge": {"−1": "It found no state more than 0.05 eV lower."}}}, "HSE06": {"method": {"name": "HSE06 supercell at one k-point, with the atoms relaxed from where r²SCAN left them after a search in PBEsol, and from its own state with a further hole, and corrected for its size, with r²SCAN's changes of energy in a larger supercell of 168 atoms", "program": "Our DFT code, after the semilocal runs in VASP 6.6.1, with our own scripts for the search, the relaxations and the size correction", "known_error": "As it's run here, 22 levels of single acceptors were 0.12 eV from measured ones on average, or 29% of their mean depth. It gave no value for 2 more, which may be the harder ones. The tests of the method as it's run here weren't blind: the calculation, and our rules for which values count, were refined after results on those cases had been seen, though nothing was fitted to them. It usually binds a localised hole less deeply than the study in r²SCAN does."}, "values": {"host_band_gap_eV": 5.78, "stable_charges": [1, 0, -1], "further_charges_may_be_stable": true, "transition_levels": [{"charges": "+1/0", "above_valence_band_eV": 0.1, "below_conduction_band_eV": 5.69}, {"charges": "0/-1", "above_valence_band_eV": 0.64, "below_conduction_band_eV": 5.14}], "capture_of_a_carrier": {"charge_before": 0, "captures": "electron", "zero_phonon_line_eV": 5.14, "relaxation_energy_eV": 0.57, "mean_phonon_energy_meV": 85, "huang_rhys_factor": 6.7, "classical_barrier_to_nonradiative_capture_eV": 9.09, "emission_peak_if_radiative_eV": 4.57, "emission_width_at_300_K_eV": 0.54}}}, "DD-RSH-CAM": {"method": {"name": "DD-RSH-CAM supercell at one k-point, with the atoms relaxed from where r²SCAN left them after a search in PBEsol, and from its own state with a further hole, and corrected for its size, with r²SCAN's changes of energy in a larger supercell of 168 atoms", "program": "Our DFT code, after the semilocal runs in VASP 6.6.1, with our own scripts for the search, the relaxations and the size correction", "known_error": "As it's run here, 20 levels of single acceptors were 0.53 eV from measured ones on average, or 122% of their mean depth, and mostly too deep. We count that as a miss. It gave no value for 4 more, which may be the harder ones. The tests of the method as it's run here weren't blind: the calculation, and our rules for which values count, were refined after results on those cases had been seen, though nothing was fitted to them. Localised holes have come out over 1 eV too deep, which for Li in MgO is over 150% of the measured depth."}, "values": {"host_band_gap_eV": 7.46, "stable_charges": [1, 0, -1, -2], "further_charges_may_be_stable": true, "transition_levels": [{"charges": "+1/0", "above_valence_band_eV": 0.94, "below_conduction_band_eV": 6.52}, {"charges": "0/-1", "above_valence_band_eV": 1.58, "below_conduction_band_eV": 5.88}, {"charges": "-1/-2", "above_valence_band_eV": 7.24, "below_conduction_band_eV": 0.22}], "capture_of_a_carrier": {"charge_before": 0, "captures": "electron", "zero_phonon_line_eV": 5.88, "relaxation_energy_eV": 0.73, "mean_phonon_energy_meV": 87, "huang_rhys_factor": 8.4, "classical_barrier_to_nonradiative_capture_eV": 9.16, "emission_peak_if_radiative_eV": 5.15, "emission_width_at_300_K_eV": 0.61}}}}, "agreement": "The functionals r²SCAN, HSE06 and DD-RSH-CAM agree that this defect can turn negative (an acceptor level), but not on whether it can also turn positive (a donor level): in r²SCAN it is stable at a charge of 0 and −1; in HSE06 at +1, 0 and −1; in DD-RSH-CAM at +1, 0, −1 and −2. A level counts here however deep it is, and needn't dope the crystal. Further charges may be stable in each. Of the levels that can be compared, (0/−1) differs most: r²SCAN, HSE06 and DD-RSH-CAM put it 23%, 11% and 21% of the way up their gaps, and differ by 12% of the gap. These results aren't independent: the hybrids start from r²SCAN's structures and spins, from each other's, or from their own with a further hole, and try no other charge, and r²SCAN takes HSE06's band edges. At a charge of +1 their spins differ, with a net moment of 0 μB in r²SCAN, 2 μB in HSE06 and 2 μB in DD-RSH-CAM.", "formation_energy_from_the_elements_in_mid_gap": {"about": "The guest comes from its element at 0 K, and any atom that it replaces returns to its own, so no compound limits their chemical potentials. The Fermi level is in the middle of HSE06's gap, and each method has its own lowest charge there. The elements have r²SCAN's structures and magnetic orders in each method, but for weak moments and moves worth under 0.05 eV, and any change that r²SCAN found in a larger supercell is added in each, unless the notes on HSE06 say otherwise. Unless it's noted otherwise, the r²SCAN and rev-vdW-DF2 values are VASP's, shifted by our DFT code's difference from it on single points in r²SCAN. The HSE06 value comes from the same code and supercells as its levels, with no dispersion forces. The rev-vdW-DF2 value comes from single points in VASP on r²SCAN's structures and spins, at each charge within 0.5 eV of the lowest in r²SCAN. HSE06's and rev-vdW-DF2's formation energies haven't been checked against measurements. HSE06's value rests on elemental Sc, and a hybrid is poorly suited to a metal with partly filled d bands.", "r²SCAN": {"program": "VASP, shifted towards our DFT code", "charge": -1, "energy_eV": -0.42}, "HSE06": {"program": "our DFT code", "charge": -1, "energy_eV": -0.43, "by_charge_with_fermi_level_at_valence_band_top_eV": {"+1": 1.73, "0": 1.82, "−1": 2.46}}, "rev-vdW-DF2": {"program": "VASP, shifted towards our DFT code", "charge": -1, "energy_eV": -0.51}, "agreement": {"on_the_sign": "they agree", "spread_eV": 0.09, "spread_as_percent_of_the_mean_size": 20}}, "explaining_quantities": {"about": "These are for the first supercell, and the charges that came out stable, except those whose energy is only an estimate. Each functional relaxes from the last one's structure, and stops once it's predicted to gain under 8 meV more (16 in r²SCAN, after its first step), so distances may be a few hundredths of an Å off its own minimum, or still the last one's. One k-point can split bonds that should be equal, by as much as 6% for a soft centre in a narrow gap, and so a splitting of that size doesn't show a real distortion. A guest's move off its site may be false too. Orbitals are Kohn–Sham ones at the supercell's one k-point, which misses the band edges, and count from that functional's own valence-band top with no correction for the cell's charge, so they aren't transition levels. The nearest atoms needn't all be bonded.", "host_band_edges_on_r²SCAN's_structure_with_the_mean_potentials_aligned": {"r²SCAN": {"valence_band_top_eV": 0.0, "conduction_band_bottom_eV": 4.94}, "HSE06": {"valence_band_top_eV": -0.61, "conduction_band_bottom_eV": 5.17}}, "host_static_permittivity_in_r²SCAN_principal_values": [5.0, 5.1, 8.9], "r²SCAN": {"moments_and_shares": "within VASP's atomic spheres", "nearest_atoms_of_the_replaced_atom_Å": {"N": [1.69, 1.72, 1.73, 1.73]}, "by_charge": {"0": {"nearest_atoms_Å": {"N": [2.01, 2.01, 2.03, 2.18]}, "guest_off_its_site_Å": 0.3, "largest_move_of_a_host_atom_Å": 1.0, "percent_of_the_trapped_carrier_on_the_guest": 2}, "-1": {"nearest_atoms_Å": {"N": [2.03, 2.04, 2.05, 2.05]}, "guest_off_its_site_Å": 0.35, "largest_move_of_a_host_atom_Å": 0.95, "the_cell's_moment_μB": 0, "highest_filled_orbital": {"eV": 0.13, "percent_on_the_guest": 2}, "lowest_empty_orbital": {"eV": 4.92, "percent_on_the_guest": 71}}}}, "HSE06": {"moments_and_shares": "Hirshfeld's and Voronoi's, in our DFT code", "nearest_atoms_of_the_replaced_atom_Å": {"N": [1.69, 1.72, 1.73, 1.73]}, "by_charge": {"+1": {"nearest_atoms_Å": {"N": [1.99, 2.0, 2.08, 2.13]}, "guest_off_its_site_Å": 0.3, "largest_move_of_a_host_atom_Å": 0.92, "the_cell's_moment_μB": 2, "moment_on_the_guest_μB": 0.03, "highest_filled_orbital": {"eV": 0.01, "percent_on_the_guest": 1}, "lowest_empty_orbital": {"eV": 0.68, "percent_on_the_guest": 1}}, "0": {"nearest_atoms_Å": {"N": [2.0, 2.01, 2.01, 2.14]}, "guest_off_its_site_Å": 0.3, "largest_move_of_a_host_atom_Å": 0.95, "the_cell's_moment_μB": 1, "moment_on_the_guest_μB": 0.01, "highest_filled_orbital": {"eV": 0.03, "percent_on_the_guest": 1}, "lowest_empty_orbital": {"eV": 0.65, "percent_on_the_guest": 1}}, "-1": {"nearest_atoms_Å": {"N": [2.02, 2.03, 2.03, 2.04]}, "guest_off_its_site_Å": 0.33, "largest_move_of_a_host_atom_Å": 0.91, "the_cell's_moment_μB": 0, "highest_filled_orbital": {"eV": 0.15, "percent_on_the_guest": 1}, "lowest_empty_orbital": {"eV": 5.91, "percent_on_the_guest": 13}}}}, "DD-RSH-CAM": {"moments_and_shares": "Hirshfeld's and Voronoi's, in our DFT code", "nearest_atoms_of_the_replaced_atom_Å": {"N": [1.69, 1.72, 1.73, 1.73]}, "by_charge": {"+1": {"nearest_atoms_Å": {"N": [1.98, 1.98, 2.1, 2.13]}, "guest_off_its_site_Å": 0.29, "largest_move_of_a_host_atom_Å": 0.92, "the_cell's_moment_μB": 2, "moment_on_the_guest_μB": 0.04, "highest_filled_orbital": {"eV": -0.04, "percent_on_the_guest": 1}, "lowest_empty_orbital": {"eV": 2.54, "percent_on_the_guest": 3}}, "0": {"nearest_atoms_Å": {"N": [1.99, 2.0, 2.0, 2.15]}, "guest_off_its_site_Å": 0.23, "largest_move_of_a_host_atom_Å": 0.88, "the_cell's_moment_μB": 1, "moment_on_the_guest_μB": 0.01, "highest_filled_orbital": {"eV": 0.03, "percent_on_the_guest": 1}, "lowest_empty_orbital": {"eV": 2.57, "percent_on_the_guest": 2}}, "-1": {"nearest_atoms_Å": {"N": [2.02, 2.02, 2.03, 2.04]}, "guest_off_its_site_Å": 0.28, "largest_move_of_a_host_atom_Å": 0.83, "the_cell's_moment_μB": 0, "highest_filled_orbital": {"eV": 0.14, "percent_on_the_guest": 1}, "lowest_empty_orbital": {"eV": 7.6, "percent_on_the_guest": 4}}, "-2": {"nearest_atoms_Å": {"N": [2.1, 2.11, 2.12, 2.15]}, "guest_off_its_site_Å": 0.5, "largest_move_of_a_host_atom_Å": 1.33, "the_cell's_moment_μB": 1, "moment_on_the_guest_μB": 0.61, "highest_filled_orbital": {"eV": 5.08, "percent_on_the_guest": 58}, "lowest_empty_orbital": {"eV": 7.66, "percent_on_the_guest": 1}}}}}, "structure": {"host": {"relaxed_in": "r²SCAN", "relaxed_by": "our DFT code", "cell": {"a": 5.467, "b": 13.926, "c": 4.85}, "sites": [["Si", "8b", 0.097, 0.2023, 0], ["C", "4a", 0, 0, 0.0491], ["N", "8b", 0.0282, 0.0856, 0.0553], ["N", "8b", 0.1257, 0.228, 0.6543]], "starting_structure": "a calculated one from the Materials Project"}, "defect_in_r²SCAN": {"supercell_vectors_Å": [[10.935, 0.0, 0.0], [5.467, -6.963, -7.274], [5.467, 6.963, -7.274]], "the_16_nearest_atoms_from_the_guest_by_charge_Å": {"0": [["N", 0.35, 0.4, -1.93], ["N", 1.83, 0.43, 0.71], ["N", -1.13, 1.5, 0.76], ["N", -0.9, -1.85, 0.73], ["Si", -0.82, 1.47, -2.52], ["C", -0.56, -2.95, 0.4], ["Si", 1.88, 0.24, 2.38], ["Si", -0.95, 1.63, 2.42], ["Si", -2.6, 1.64, -0.07], ["N", -2.32, 1.13, -1.71], ["N", 0.32, 0.61, 3.07], ["Si", 1.9, 0.15, -2.56], ["Si", 2.93, 1.46, -0.08], ["N", 2.36, -1.47, -2.34], ["N", 3.1, 1.13, -1.77], ["N", -0.39, 3.07, -2.18]], "-1": [["N", 0.38, 0.43, -1.95], ["N", -0.81, -1.7, 0.8], ["N", 1.86, 0.47, 0.71], ["N", -1.1, 1.56, 0.75], ["C", -0.54, -2.83, 0.49], ["Si", -0.79, 1.51, -2.52], ["Si", 1.91, 0.29, 2.38], ["Si", -2.56, 1.67, -0.07], ["Si", -0.92, 1.67, 2.41], ["N", -2.29, 1.17, -1.72], ["N", 0.36, 0.68, 3.08], ["Si", 1.92, 0.2, -2.57], ["Si", 2.95, 1.49, -0.08], ["N", 2.4, -1.43, -2.38], ["N", 3.12, 1.16, -1.77], ["N", -0.38, 3.12, -2.19]]}}}, "notes": {"on all the methods": ["Charges from +1 to −2 were calculated, in a supercell of 84 atoms whose images lie 10.9 Å apart. There, at one mean-value k-point, away from Γ, VASP relaxed 28 defect structures with PBEsol, and then, with r²SCAN, the best at each charge that the defect held. A relaxation stops, often at its first step in the second functional, once it is predicted to gain under 4 meV more in the first or 8 meV in the second (16 after its first step), and that gain is counted. One that runs out of steps may have up to 50 meV left. The size correction (after Kumagai and Oba) uses a static permittivity of 5.0 to 8.9 by axis. Of the structures in PBEsol, 4 began from random distortions, at a charge of −1. Where PBEsol left other forms near the best there, the lowest few were relaxed in r²SCAN too. Last, three in PBEsol began from the best structure of a nearby charge. That stage found no clearly lower state that is counted.", "Only the nearest neighbours are listed, so longer bonds may be left out.", "Every value leaves out spin–orbit coupling, which in r²SCAN hardly changes the host's gap.", "The host was relaxed with its symmetry kept. On a coarser k-mesh that both codes took, VASP's gap with the supercell's PAW files differs from our DFT code's in HSE06 by +0.001 eV (+0.0%), and in DD-RSH-CAM by +0.026 eV (+0.4%).", "DD-RSH-CAM's share of exact exchange comes from the electronic permittivity in r²SCAN, and wasn't made self-consistent. Fitted to the screening in the random-phase approximation on r²SCAN's bands, its inverse range is 1.31 Å⁻¹.", "The search can still miss a lower structure. In 91 settled defects of a random sample, twelve further random starting structures at each charge that they held lowered the least energy at some Fermi level by over 0.1 eV in 11, in r²SCAN's first supercell. The median of those falls was 0.4 eV (17% of the gap), and the largest 1.9 eV. Counting unstable charges too, 27 of 424 states fell by over 0.1 eV. This record's values include no such further random structures.", "To scale any error here, 0.1 eV is 1.7% of this crystal's gap in HSE06. The tests and other runs of ours that the methods' notes cite mostly used earlier builds of the programs."], "on r²SCAN": ["Aligned by the mean electrostatic potential, HSE06's valence-band top lies 0.61 eV below r²SCAN's, and its conduction-band bottom 0.23 eV above r²SCAN's, whose gap is 4.94 eV with the supercell's settings. Unless it is said below, a deep level stays put while those edges move, so its depth changes by that edge's shift.", "With r²SCAN, VASP also relaxed the states that are stable or nearly so in a larger supercell, of 168 atoms whose images lie 13.9 Å apart, and corrected them likewise. That changed their energies by 0.00 eV at 0 with the hole trapped and +0.03 eV at −1. The results include those changes, while the structures and the relaxation that follows a capture are the first cell's. Any other charge takes the change of the nearest one that was repeated without a trapped carrier. Counting from the valence-band top, the first cell alone gave (0/−1) at 1.32 eV.", "At the level (0/−1) the hole is localised on and around one N (one with 1 C and 1 Si neighbours). Its energy is taken from the orbital that it empties, in the distorted cell with that orbital filled, since r²SCAN would spread it out, and moves with the valence-band top from r²SCAN to HSE06. It isn't known whether the defect can turn positive, since no starting structure put a second hole into the first one's distortion.", "At a charge of −1, it has 4 N at 2.04 Å, where Si had 4 N at 1.69 to 1.73 Å, and lies 0.3 Å off the site, and one N atom has moved 1.0 Å away from the defect's site. At a charge of 0 the defect has the localised hole. 44% of its orbital is on one N, with 40% on another N nearby. The first N's bond to C, of 1.22 Å, hardly changes, and its bond to Si, of 1.67 Å, lengthens by 0.08 Å.", "By these energies the crystal can't form from N₂ at 1000 K and 1 bar (−1.03 eV for N), so, of the growths that its competing phases allow, the one that needs the least of that gas is taken, whether or not it is the best. These energies put the crystal 82 meV per atom above its competing phases of other formulas, so it is taken as level with them, which narrows the chemical potentials' range or fixes them.", "At a charge of 0 the defect can capture an electron from the conduction-band bottom, which frees 4.42 eV. The atoms then move, by 1.5 amu^½ Å in mass-weighted distance, and give 0.68 eV to phonons, so the emission peaks at 3.74 eV. Of that relaxation, 0.25 eV is the correction for the cell's size, mostly for the ions' polarisation beyond it. The motion and its forces are only those within the cell. By the forces that set off that motion, the phonons' mean energy is 86 meV, and so the Huang–Rhys factor is 7.9. That makes the band 0.57 eV wide at half its height in the cold, and 0.59 eV at 300 K. The two states' parabolas cross 5.1 eV up, which is the classical barrier to capture without light. Any error in HSE06's gap passes into these energies. Stiff modes rule the phonons' mean energy, so the Huang–Rhys factor is a lower bound. The electron is taken from its band's edge, though by this method it first traps itself in this crystal, by 1.38 eV, which would lower the zero-phonon line by as much. In our tests of an earlier version of this method in GaN, emission peaks were 0.15 to 0.9 eV too low, or 4 to 26% of its gap.", "Where Sc has a partly filled d or f shell, its levels are less sure, since r²SCAN misplaces such a shell.", "By this method a hole also traps itself in the perfect crystal, by 0.30 eV, so no more than the rest of its depth binds it to the defect.", "With the Fermi level at the valence-band top, the formation energy is 3.89 eV at a charge of +1. By these runs that charge is never stable, and in a larger cell the defect may not keep it.", "With the Fermi level less than 1.53 eV below the conduction-band bottom its energy is below zero, so it would form until it had pushed the Fermi level back. No growth is in equilibrium with so unstable a crystal. ", "The supercell's shape and volume were held, and the strain around this Sc reaches its images, so the formation energies may be too high or too low.", "At a charge of −2, where it isn't stable, the last carriers may be the band's own, which only so small a cell holds near the defect. HSE06 often makes so wide a gap too narrow, by a few tenths of an eV or, in the widest, by over 2 eV, so levels may lie further from one edge or both than is given, and one just inside the true gap may be missed. The edges' error also passes into the formation energies of charged states, and of those with a shallow or localised carrier.", "The chemical potentials rest on energies at 0 K in r²SCAN, by our DFT code, of the elements, the host and any competing phases, each relaxed within its symmetry and searched for lower magnetic states in small cells. Those phases were picked from lists of known and predicted crystals by earlier calculations and learned potentials' estimates, so one may have been missed. Unmeasured cells that seem to be only the host with a little of the guest weren't counted.", "The potentials depend on a compound of which our lists have no measured structure. If it isn't really so stable, the defect would usually cost less."], "on HSE06": ["Our DFT code then relaxed the perfect cell and six of the defect's structures in HSE06, on the same lattice. The perfect cell's atoms moved by up to 0.01 Å, which gained 0.07 eV, and the defect's structures were given the same moves beforehand. The valence-band top and the gap of 5.78 eV are HSE06's by our DFT code for the crystal's own cell, whose atoms were relaxed likewise, but on a k-mesh and with its symmetry kept. That widened the gap by 0.01 eV.", "At each structure's end our DFT code searched for a lower electronic state, with the net spin free. The atoms were held in that search, so it can miss a state that is lower only once they have moved. For the states that count it found none more than 0.03 eV lower.", "At a charge of +1 the defect was also relaxed from this hybrid's state at a charge of 0, with a further hole put on another N nearby, which gave the state that counts, whose gain on relaxing is from there. It takes the larger supercell's change at 0, whatever is said of its own charge.", "With r²SCAN, VASP also relaxed the states that are stable or nearly so in a larger supercell, of 168 atoms whose images lie 13.9 Å apart, and corrected them likewise. That changed their energies by 0.00 eV at 0 and +0.03 eV at −1. HSE06 wasn't run in that cell, and its energies at those charges are given the same changes. Any other charge takes the change of the nearest one that was repeated without a trapped carrier. Where its own hole is spread and not trapped, that state takes the change of the one without it.", "As the Fermi level rises through the gap, the defect's charge goes from +1 to 0, then −1. (+1/0) lies 0.10 eV above the valence-band top and 5.69 eV below the conduction-band bottom. (0/−1) lies 0.64 eV above the valence-band top and 5.14 eV below the conduction-band bottom.", "Counting from the valence-band top, the study from r²SCAN's energies, in HSE06's gap of 5.77 eV on r²SCAN's structure, has (0/−1) at 1.35 eV. That study's energy at a charge of 0 isn't plain r²SCAN's, whose self-interaction tends to spread a carrier. The trapped hole's energy is taken from its orbital, as calculated in the same structure without that carrier.", "At a charge of −1, it has 4 N at 2.03 Å, where Si had 4 N at 1.69 to 1.73 Å, and lies 0.3 Å off the site, and one N atom has moved 0.9 Å away from the defect's site. At a charge of 0, with one unpaired electron and 73% of the atoms' spin on two N, it has 4 N at 2.00 to 2.14 Å, where Si had 4 N at 1.69 to 1.73 Å, and lies 0.3 Å off the site, and one N atom has moved 1.0 Å away from the defect's site. At a charge of +1, with two unpaired electrons and 62% of the atoms' spin on three N, it has 4 N at 1.99 to 2.13 Å, where Si had 4 N at 1.69 to 1.73 Å, and lies 0.3 Å off the site, and one N atom has moved 0.9 Å away from the defect's site.", "The defect's own relaxation in HSE06 gained 0.55 eV at +1, 0.03 eV at 0, 0.02 eV at −1 and 0.37 eV at −2. With self-interaction taken out, the study in r²SCAN traps a hole 1.35 eV from the valence-band top, at a charge of 0. Methods can differ by half an eV or more on such a carrier, even on one structure.", "At a charge of 0 the defect can capture an electron from the conduction-band bottom, which frees 5.14 eV. The atoms then move, by 1.4 amu^½ Å in mass-weighted distance, and give 0.57 eV to phonons, so the emission peaks at 4.57 eV. Of that relaxation, 0.19 eV is the correction for the cell's size, mostly for the ions' polarisation beyond it. The motion and its forces are only those within the cell. By the forces that set off that motion, the phonons' mean energy is 85 meV, and so the Huang–Rhys factor is 6.7. That makes the band 0.52 eV wide at half its height in the cold, and 0.54 eV at 300 K. The two states' parabolas cross 9.1 eV up, which is the classical barrier to capture without light. Any error in HSE06's gap passes into these energies. Stiff modes rule the phonons' mean energy, so the Huang–Rhys factor is a lower bound. This hybrid's light, as it's calculated here, wasn't checked against measurement.", "Where Sc has a partly filled d or f shell, its levels are less sure, since its starting structures and spins come from semilocal functionals, and a hybrid too can misplace such a shell.", "The level (+1/0) lies so near the valence-band top that the charge +1 may not be stable. In the study in r²SCAN, the last hole at a charge of +1 is bound hardly more deeply, if at all, than one that traps itself in the perfect crystal, which gains 0.30 eV with its self-interaction avoided. So it may belong or pass to the host, and that charge may not be stable. HSE06 often makes so wide a gap too narrow, by a few tenths of an eV or, in the widest, by over 2 eV, so levels may lie further from one edge or both than is given, and one just inside the true gap may be missed.", "The search can miss holes that are trapped on separate anions, and the hybrid was given a further start for them only where its notes say so, on one choice of atoms. So a state with several holes may lie lower than any here, by some tenths of an eV or more, which would move or add levels on the valence band's side.", "A further hole began with its spin parallel to the others. "], "on DD-RSH-CAM": ["Our DFT code then relaxed the perfect cell and six of the defect's structures in DD-RSH-CAM, on the same lattice. The perfect cell's atoms moved by up to 0.05 Å, which gained 0.36 eV, and the defect's structures were given the same moves beforehand. The valence-band top and the gap of 7.46 eV are DD-RSH-CAM's by our DFT code for the crystal's own cell, whose atoms were relaxed likewise, but on a k-mesh and with its symmetry kept. That widened the gap by 0.04 eV. DD-RSH-CAM's share of exact exchange falls from 100% at short range to 30% at long range, which is the inverse of the crystal's electronic permittivity, and is half way between at 0.4 Å.", "At each structure's end our DFT code searched for a lower electronic state, with the net spin free. The atoms were held in that search, so it can miss a state that is lower only once they have moved. For the states that count it found none more than 0.03 eV lower.", "At a charge of +1 the defect was also relaxed from this hybrid's state at a charge of 0, with a further hole put on another N nearby, which gave the state that counts, whose gain on relaxing is from there. It takes the larger supercell's change at 0, whatever is said of its own charge.", "With r²SCAN, VASP also relaxed the states that are stable or nearly so in a larger supercell, of 168 atoms whose images lie 13.9 Å apart, and corrected them likewise. That changed their energies by 0.00 eV at 0 and +0.03 eV at −1. DD-RSH-CAM wasn't run in that cell, and its energies at those charges are given the same changes. Any other charge takes the change of the nearest one that was repeated without a trapped carrier. Where its own hole is spread and not trapped, that state takes the change of the one without it.", "As the Fermi level rises through the gap, the defect's charge goes from +1 to 0, then −1, then −2. (+1/0) lies 0.94 eV above the valence-band top and 6.52 eV below the conduction-band bottom. (0/−1) lies 1.58 eV above the valence-band top and 5.88 eV below the conduction-band bottom. (−1/−2) lies 7.24 eV above the valence-band top and 0.22 eV below the conduction-band bottom.", "Counting from the valence-band top, the study from r²SCAN's energies, in HSE06's gap of 5.8 eV, has (0/−1) at 1.35 eV. That puts (0/−1) 4.42 eV below HSE06's conduction-band bottom. That study's energy at a charge of 0 isn't plain r²SCAN's, whose self-interaction tends to spread a carrier. The trapped hole's energy is taken from its orbital, as calculated in the same structure without that carrier.", "At a charge of −1, it has 4 N at 2.03 Å, where Si had 4 N at 1.69 to 1.73 Å, and lies 0.3 Å off the site, and one N atom has moved 0.8 Å away from the defect's site. At a charge of 0, with one unpaired electron and 82% of the atoms' spin on two N, it has 4 N at 1.99 to 2.15 Å, where Si had 4 N at 1.69 to 1.73 Å, and one N atom has moved 0.9 Å away from the defect's site. At a charge of −2, with one unpaired electron and 62% of the atoms' spin on one Sc, it has 4 N at 2.10 to 2.15 Å, where Si had 4 N at 1.69 to 1.73 Å, and lies 0.5 Å off the site, and one N atom has moved 1.3 Å away from the defect's site. At a charge of +1, with two unpaired electrons and 77% of the atoms' spin on three N, it has 4 N at 1.98 to 2.13 Å, where Si had 4 N at 1.69 to 1.73 Å, and lies 0.3 Å off the site, and one N atom has moved 0.9 Å away from the defect's site.", "The defect's own relaxation in DD-RSH-CAM gained 0.42 eV at +1, 0.14 eV at 0, 0.15 eV at −1 and 0.59 eV at −2. With self-interaction taken out, the study in r²SCAN traps a hole 1.35 eV from the valence-band top, at a charge of 0. Methods can differ by half an eV or more on such a carrier, even on one structure.", "At a charge of 0 the defect can capture an electron from the conduction-band bottom, which frees 5.88 eV. The atoms then move, by 1.4 amu^½ Å in mass-weighted distance, and give 0.73 eV to phonons, so the emission peaks at 5.15 eV. Of that relaxation, 0.21 eV is the correction for the cell's size, mostly for the ions' polarisation beyond it. The motion and its forces are only those within the cell. By the forces that set off that motion, the phonons' mean energy is 87 meV, and so the Huang–Rhys factor is 8.4. That makes the band 0.59 eV wide at half its height in the cold, and 0.61 eV at 300 K. The two states' parabolas cross 9.2 eV up, which is the classical barrier to capture without light. Any error in DD-RSH-CAM's gap passes into these energies. Stiff modes rule the phonons' mean energy, so the Huang–Rhys factor is a lower bound. This hybrid's light, as it's calculated here, wasn't checked against measurement.", "Where Sc has a partly filled d or f shell, its levels are less sure, since its starting structures and spins come from semilocal functionals, and a hybrid too can misplace such a shell. That near the conduction-band bottom, and at so high a charge, (−1/−2) may not lie in the gap at all, given the error of the correction for the cell's size.", "In the study in r²SCAN, the last hole at a charge of +1 is bound hardly more deeply, if at all, than one that traps itself in the perfect crystal, which gains 0.30 eV with its self-interaction avoided. So it may belong or pass to the host, and that charge may not be stable. In the study in r²SCAN, the last electron at a charge of −2 is bound hardly more deeply, if at all, than one that traps itself in the perfect crystal, which gains 1.38 eV with its self-interaction avoided. So it may belong or pass to the host, and that charge may not be stable.", "The search can miss holes that are trapped on separate anions, and the hybrid was given a further start for them only where its notes say so, on one choice of atoms. So a state with several holes may lie lower than any here, by some tenths of an eV or more, which would move or add levels on the valence band's side.", "A further hole began with its spin parallel to the others. "]}, "run_times": ["HSE06 single point, with a search for lower states, in our DFT code, 2 runs (84 atoms): 90 to 262 s each on 8 vCPUs (AMD EPYC, Intel Xeon).", "HSE06 relaxation, with a search for lower states, in our DFT code, 8 runs (84 atoms): 236 to 2,288 s each on 8 vCPUs (AMD EPYC, Intel Xeon).", "HSE06 band edges of the host in our DFT code (14 atoms): 15 s on 16 vCPUs (AMD EPYC).", "HSE06 relaxation of the host's own cell in our DFT code (14 atoms): 46 s on 8 vCPUs (Intel Xeon).", "HSE06 band edges of the host in our DFT code (14 atoms): 40 s on 8 vCPUs (AMD EPYC).", "DD-RSH-CAM single point, with a search for lower states, in our DFT code, 2 runs (84 atoms): 161 to 283 s each on 8 vCPUs (AMD EPYC, Intel Xeon).", "DD-RSH-CAM relaxation, with a search for lower states, in our DFT code, 8 runs (84 atoms): 471 to 5,598 s each on 8 vCPUs (AMD EPYC, Intel Xeon).", "DD-RSH-CAM band edges of the host in our DFT code (14 atoms): 22 s on 16 vCPUs (AMD EPYC).", "DD-RSH-CAM relaxation of the host's own cell in our DFT code (14 atoms): 86 s on 8 vCPUs (AMD EPYC).", "DD-RSH-CAM band edges of the host in our DFT code (14 atoms): 120 s on 8 vCPUs (Intel Xeon).", "HSE06 single point of a reference in our DFT code, 2 runs (2 atoms): 13 to 32 s each on 8 vCPUs (AMD EPYC).", "r²SCAN single point, with a search for lower states, in our DFT code, 3 runs (84 atoms): 35 to 123 s each on 8 vCPUs (AMD EPYC, Intel Xeon).", "r²SCAN single point of a reference in our DFT code, 2 runs (2 atoms): 3 to 8 s each on 8 vCPUs (AMD EPYC)."]}